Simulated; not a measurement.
{"formula": "MgCN2", "space_group": "P6_3/mmc", "property": "Bader charges", "method": {"name": "r²SCAN, with Bader's analysis of the density", "program": "our DFT code", "known_error": "In our tests on over 100 crystals, our DFT code's and VASP's mean charges of an element differed by 0.01 e in the median, and by about 0.3 e at most, in perchlorates, where our DFT code's match a calculation with all the electrons."}, "notes": ["A Bader charge is not an oxidation state: in a salt it's usually smaller, and in an alloy it also counts how the atoms share the space.", "Our own script averages the atoms' charges, and gives any maximum of the density on a bond between two like atoms of a non-metal or metalloid to those atoms.", "The remaining notes are on the crystal's structure and ground state.", "The gap in r²SCAN is typically 20 to 30% too narrow, by our tests."], "values": {"mean_charges_e": {"Mg": 1.75, "C": 1.8, "N": -1.78}, "mean_basin_volumes_Å3": {"Mg": 5.0, "C": 6.0, "N": 16.2}}, "structure": {"cell": {"a": 3.263, "c": 9.421}, "sites": [["Mg", "2a", 0, 0, 0], ["C", "2c", "1/3", "2/3", 0.25], ["N", "4f", "1/3", "2/3", 0.1202]], "relaxed_in": "r²SCAN", "starting_structure": "a calculated one from the Alexandria database"}, "ground_state": {"method": "r²SCAN", "program": "our DFT code", "energy_above_hull_meV_per_atom": 0, "magnetic_order": "none"}, "run_times": {"this_property": ["Our DFT code, r²SCAN single point with Bader charges (8 atoms, 576 k-points): 6 s on 4 vCPUs (AMD EPYC)."]}}